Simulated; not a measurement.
{"formula": "Sr2Zn3AlGe4", "space_group": "P-4m2", "property": "electric field gradients and quadrupole couplings", "method": {"name": "r²SCAN", "program": "dft", "known_error": "In our tests on 74 crystals, 83 quadrupole couplings of various elements lay typically 10% from the measured ones, and within 25% four times in five, though small ones can be far off."}, "notes": ["The gradients are for atoms at rest. Vzz is the tensor's principal value of largest size. A coupling is the size of eQVzz/h, for the isotope's tabulated quadrupole moment Q (Stone, IAEA, INDC(NDS)-0833, 2021). A site's number counts its element's sites in the structure's order."], "caution": "Some of these results are doubtful; see the notes after them.", "structure": {"cell": {"a": 4.426, "c": 10.496}, "sites": [["Sr", "2g", 0, 0.5, 0.2576], ["Zn", "1a", 0, 0, 0], ["Zn", "2g", 0, 0.5, 0.6279], ["Al", "1b", 0.5, 0.5, 0], ["Ge", "1c", 0.5, 0.5, 0.5], ["Ge", "1d", 0, 0, 0.5], ["Ge", "2g", 0, 0.5, 0.8664]], "relaxed_in": "r²SCAN", "starting_structure": "a calculated one from the Alexandria database"}, "values": {"sites": {"Sr": {"Vzz_1e21_V_per_m2": 1.45, "asymmetry": 0.2, "isotope": "87Sr", "quadrupole_coupling_size_MHz": 10.7, "highest_NQR_line_MHz": 1.77}, "Zn1": {"Vzz_1e21_V_per_m2": -1.65, "asymmetry": 0.0, "isotope": "67Zn", "quadrupole_coupling_size_MHz": 4.88, "highest_NQR_line_MHz": 1.46}, "Zn2": {"Vzz_1e21_V_per_m2": -1.34, "asymmetry": 0.17, "isotope": "67Zn", "quadrupole_coupling_size_MHz": 3.97, "highest_NQR_line_MHz": 1.18}, "Al": {"Vzz_1e21_V_per_m2": -1.24, "asymmetry": 0.0, "Vzz_axis": "along c", "isotope": "27Al", "quadrupole_coupling_size_MHz": 4.39, "highest_NQR_line_MHz": 1.32}, "Ge1": {"Vzz_1e21_V_per_m2": -13.0, "asymmetry": 0.0, "isotope": "73Ge", "quadrupole_coupling_size_MHz": 61.5, "highest_NQR_line_MHz": 10.3}, "Ge2": {"Vzz_1e21_V_per_m2": -13.1, "asymmetry": 0.0, "isotope": "73Ge", "quadrupole_coupling_size_MHz": 62.0, "highest_NQR_line_MHz": 10.3}, "Ge3": {"Vzz_1e21_V_per_m2": 0.94, "asymmetry": 0.28, "isotope": "73Ge", "quadrupole_coupling_size_MHz": 4.47, "highest_NQR_line_MHz": 0.74}}}, "ground_state": {"method": "r²SCAN", "program": "dft", "energy_above_hull_meV_per_atom": 27, "magnetic_order": "none"}, "notes_on_the_results": {"notes": ["By Löwdin's projections, Al's p orbital along the axis of Vzz holds 0.70 electrons, and the two across it 0.67 each on average. These counts move charge from anions to cations, so they compare only between sites with like neighbours, and to about 0.03 electron. In our tests an imbalance of under 0.2 electron followed the gradient poorly.", "At Sr, Zn1, Zn2, Ge1, Ge2 and Ge3, a coarser mesh of k-points may change the gradient by up to a quarter, or by 0.04 × 10²¹ V/m² where it is small."]}, "run_times": {"this_property": ["r²SCAN single point with electric field gradients, 2 runs (10 atoms): 15 s (968 k-points) and 28 s (1,960 k-points) on 16 vCPUs (AMD EPYC).", "r²SCAN single point (10 atoms, 432 k-points): 41 s on 4 vCPUs (AMD EPYC).", "Together these used 14 vCPU-minutes."]}}